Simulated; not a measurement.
{"material": "amorphous Ga₀.₇Al₀.₃O₁.₅ on Si", "family": "amorphous insulators on silicon, germanium and other cubic channels", "design": {"channel": "Si", "host": "Ga", "guest": "Al", "share": 0.3, "nitrogen": 0}, "what": "one cell of amorphous Ga₀.₇Al₀.₃O₁.₅", "formula": "Al15Ga35O75", "method": "Quenched from the melt with the learned potential PET-MAD, which also gave the vibrations, and relaxed with its cell in r²SCAN (our DFT code). The gap with vibrations is from one snapshot, so its difference from the gap at rest is noisy. A gap is at Γ. It passes over one filled level for every 20 anions, and up to as many empty ones that are spread over fewer than ten atoms. The optical permittivity is from r²SCAN in VASP.", "check_against_measurements": {"summary": "This method failed its check, against internal photoemission from one group on 12 channels and photoemission from seven groups on silicon. Between channels, a change in the insulator's conduction edge over the channel's valence edge was 0.68 eV off (root mean square), where 0.5 was allowed and predicting no change gives 0.70. A change of insulator was 0.69 eV off for electrons, against 0.64, and 0.87 for holes, against 0.92. Without silica, both were about twice as far off as predicting no change. Against internal photoemission, the conduction edges of insulators other than silica lay 0.5 eV too low on silicon, on average, and 0.5 eV too high on germanium. Barriers for holes were 0.7 eV too high on average, and Al₂O₃'s and HfO₂'s on silicon 0.9 to 2.3 eV too high. Nine of the alloy channels weren't compared, SiGe among them. The channel's gap, which the barrier for electrons subtracts, is unchecked, as are the density, the permittivity and the bonds.", "properties": {}}, "caveats": ["By our own rule, a cell is partly crystallised if its cations' strongest Bragg peak is over half a perfect crystal's. Glassy ones have 0.15 to 0.4 of it, and some lie between.", "The hybrid's gaps of these glasses can miss those of real films by about 2 eV either way. Silica's is 9.9 eV against a measured 8.9 (Afanas'ev and Stesmans, 2000)."], "quench_ps": 15.0, "partly_crystallised": false, "density_g_cm3": 4.408, "optical_permittivity_zz": 3.151, "gap_ev": {"r2scan": 3.006, "hse06": 4.153, "dielectric_dependent_pbe0": 5.576, "dielectric_dependent_pbe0_with_vibrations": 5.328}, "cations": {"Al": {"anions_around": 4.4, "median_bond_angstrom": 1.796}, "Ga": {"anions_around": 4.429, "median_bond_angstrom": 1.871}}, "largest_force_left_ev_angstrom": 0.041, "structure_from_learned_potential": {"lattice_angstrom": [[11.565, 0.0, 0.0], [0.0, 11.565, 0.0], [0.0, 0.0, 11.565]], "sites_fractional": [["Ga", 0.5358, 0.9672, 0.2774], ["O", 0.9811, 0.9204, 0.3903], ["O", 0.9369, 0.089, 0.8872], ["O", 0.7845, 0.6981, 0.0215], ["Ga", 0.7757, 0.5735, 0.6752], ["Al", 0.034, 0.5482, 0.8283], ["O", 0.6346, 0.4018, 0.1525], ["Ga", 0.8306, 0.3056, 0.3827], ["Ga", 0.6037, 0.3635, 0.5403], ["Ga", 0.3849, 0.9264, 0.8319], ["Ga", 0.2886, 0.0037, 0.1199], ["O", 0.1094, 0.026, 0.0597], ["O", 0.78, 0.2222, 0.7226], ["O", 0.3298, 0.2116, 0.4154], ["O", 0.267, 0.169, 0.1196], ["Ga", 0.0346, 0.8492, 0.7732], ["Ga", 0.9902, 0.477, 0.5493], ["O", 0.9391, 0.3308, 0.5012], ["Al", 0.8761, 0.2195, 0.1122], ["Ga", 0.3771, 0.3814, 0.6798], ["O", 0.6485, 0.0815, 0.8676], ["Ga", 0.7999, 0.5498, 0.9528], ["O", 0.6211, 0.9821, 0.1194], ["O", 0.1424, 0.7512, 0.3222], ["O", 0.9129, 0.6791, 0.3508], ["O", 0.8657, 0.5611, 0.8064], ["O", 0.5357, 0.7395, 0.0637], ["Ga", 0.3155, 0.2, 0.841], ["O", 0.0502, 0.4618, 0.6908], ["O", 0.0154, 0.2769, 0.0969], ["Ga", 0.4899, 0.9739, 0.5812], ["O", 0.3291, 0.7647, 0.8567], ["O", 0.2027, 0.4277, 0.0532], ["Ga", 0.8939, 0.2213, 0.6151], ["O", 0.2744, 0.6634, 0.6374], ["O", 0.572, 0.6347, 0.8037], ["O", 0.177, 0.8791, 0.5381], ["O", 0.7112, 0.2604, 0.482], ["O", 0.8246, 0.2242, 0.2519], ["Al", 0.3124, 0.4663, 0.9319], ["Ga", 0.5505, 0.0576, 0.9968], ["O", 0.8674, 0.1015, 0.5116], ["O", 0.7221, 0.6209, 0.2347], ["Ga", 0.5712, 0.1797, 0.7473], ["Ga", 0.3078, 0.805, 0.5716], ["Ga", 0.413, 0.6612, 0.1317], ["Ga", 0.6752, 0.7523, 0.1499], ["Al", 0.6372, 0.3259, 0.997], ["Al", 0.7856, 0.5986, 0.3862], ["Ga", 0.2692, 0.5773, 0.4937], ["O", 0.012, 0.6009, 0.9786], ["O", 0.2046, 0.5367, 0.8463], ["O", 0.4245, 0.1057, 0.7804], ["O", 0.7397, 0.7309, 0.6755], ["O", 0.5885, 0.3099, 0.8448], ["O", 0.9572, 0.8618, 0.9247], ["Al", 0.2321, 0.6705, 0.7824], ["O", 0.8509, 0.5589, 0.5348], ["O", 0.0243, 0.4, 0.8938], ["Ga", 0.5145, 0.6941, 0.3749], ["Al", 0.1772, 0.7622, 0.173], ["O", 0.7722, 0.9028, 0.4931], ["O", 0.5411, 0.2116, 0.0551], ["O", 0.2746, 0.4815, 0.3525], ["O", 0.3699, 0.9178, 0.6675], ["Al", 0.6959, 0.7873, 0.5393], ["Al", 0.7605, 0.4806, 0.1878], ["O", 0.1024, 0.564, 0.4773], ["Al", 0.3404, 0.0783, 0.3549], ["Ga", 0.1014, 0.3288, 0.7735], ["O", 0.9586, 0.9382, 0.6671], ["O", 0.4423, 0.9846, 0.4302], ["O", 0.4861, 0.5876, 0.2573], ["O", 0.0685, 0.505, 0.2191], ["Ga", 0.0578, 0.6116, 0.3339], ["O", 0.0341, 0.2047, 0.6896], ["Ga", 0.9405, 0.7349, 0.0175], ["O", 0.6505, 0.4703, 0.6608], ["Ga", 0.9269, 0.8198, 0.2781], ["Al", 0.6023, 0.7689, 0.7388], ["O", 0.5002, 0.2866, 0.632], ["Ga", 0.3937, 0.2583, 0.0924], ["Ga", 0.0647, 0.0804, 0.7828], ["O", 0.2865, 0.8482, 0.1256], ["O", 0.0788, 0.6993, 0.7735], ["Ga", 0.7067, 0.0903, 0.4847], ["O", 0.662, 0.4751, 0.9393], ["Al", 0.9106, 0.9541, 0.526], ["Al", 0.5226, 0.4389, 0.249], ["O", 0.2603, 0.6353, 0.1637], ["Al", 0.5755, 0.4685, 0.8071], ["O", 0.8619, 0.4629, 0.0786], ["Ga", 0.3625, 0.359, 0.4092], ["O", 0.8762, 0.0609, 0.1047], ["O", 0.3749, 0.7069, 0.4511], ["O", 0.2536, 0.2966, 0.7255], ["O", 0.3481, 0.4491, 0.545], ["Ga", 0.2339, 0.4791, 0.1995], ["O", 0.7932, 0.8596, 0.2061], ["O", 0.8019, 0.4536, 0.3332], ["Ga", 0.1427, 0.9006, 0.3916], ["O", 0.3937, 0.3746, 0.1997], ["O", 0.1583, 0.185, 0.8827], ["O", 0.5654, 0.8116, 0.2806], ["O", 0.5348, 0.8528, 0.8438], ["Ga", 0.0336, 0.4455, 0.0549], ["O", 0.1526, 0.9536, 0.8021], ["O", 0.216, 0.0064, 0.3062], ["O", 0.3941, 0.0069, 0.9775], ["Al", 0.9739, 0.9925, 0.0035], ["O", 0.4203, 0.4707, 0.7998], ["O", 0.7751, 0.2499, 0.9997], ["Ga", 0.1305, 0.1845, 0.043], ["O", 0.4075, 0.5719, 0.9962], ["O", 0.0225, 0.7905, 0.1457], ["O", 0.5622, 0.8268, 0.5985], ["O", 0.3562, 0.3138, 0.9459], ["Ga", 0.4742, 0.7028, 0.914], ["O", 0.6605, 0.6675, 0.4506], ["Ga", 0.7551, 0.0186, 0.1995], ["Ga", 0.7919, 0.1579, 0.8659], ["O", 0.6681, 0.0494, 0.3336], ["O", 0.6062, 0.076, 0.6101], ["O", 0.4178, 0.0557, 0.2215], ["O", 0.5276, 0.3987, 0.3985]]}, "structure_after_r2scan": {"lattice_angstrom": [[11.517, 0.144, -0.166], [0.144, 11.44, -0.394], [-0.166, -0.394, 11.583]], "sites_fractional": [["Ga", 0.5375, 0.9654, 0.2449], ["O", 0.9791, 0.9239, 0.3945], ["O", 0.9434, 0.0869, 0.8826], ["O", 0.7838, 0.7014, 0.0227], ["Ga", 0.7791, 0.5789, 0.6786], ["Al", 0.0358, 0.5391, 0.8288], ["O", 0.6387, 0.3987, 0.1498], ["Ga", 0.8297, 0.3087, 0.3768], ["Ga", 0.6073, 0.3767, 0.5356], ["Ga", 0.3121, 0.9136, 0.8453], ["Ga", 0.2468, 0.0163, 0.164], ["O", 0.1013, 0.0387, 0.0679], ["O", 0.7831, 0.2266, 0.7199], ["O", 0.3337, 0.2148, 0.4263], ["O", 0.2693, 0.1714, 0.1206], ["Ga", 0.0262, 0.8356, 0.776], ["Ga", 0.9954, 0.4777, 0.5464], ["O", 0.9408, 0.3282, 0.4965], ["Al", 0.8789, 0.2201, 0.1058], ["Ga", 0.377, 0.3655, 0.6722], ["O", 0.6613, 0.0757, 0.8458], ["Ga", 0.7978, 0.5472, 0.9523], ["O", 0.6138, 0.9822, 0.1036], ["O", 0.1499, 0.7508, 0.3249], ["O", 0.9156, 0.6827, 0.354], ["O", 0.867, 0.5572, 0.8108], ["O", 0.5316, 0.7403, 0.0753], ["Ga", 0.3323, 0.1776, 0.8343], ["O", 0.0484, 0.4498, 0.6882], ["O", 0.0162, 0.2793, 0.0908], ["Ga", 0.4756, 0.9953, 0.6246], ["O", 0.3195, 0.7541, 0.8713], ["O", 0.2067, 0.423, 0.0454], ["Ga", 0.8933, 0.2266, 0.609], ["O", 0.2739, 0.6746, 0.6357], ["O", 0.5655, 0.644, 0.8072], ["O", 0.1693, 0.8813, 0.5482], ["O", 0.7162, 0.2681, 0.4767], ["O", 0.825, 0.217, 0.2447], ["Al", 0.3175, 0.4576, 0.9247], ["Ga", 0.5532, 0.0279, 0.9533], ["O", 0.8607, 0.0961, 0.5119], ["O", 0.7256, 0.6282, 0.2376], ["Ga", 0.5954, 0.1912, 0.726], ["Ga", 0.3143, 0.8203, 0.5687], ["Ga", 0.4226, 0.6457, 0.1331], ["Ga", 0.6782, 0.7539, 0.152], ["Al", 0.6351, 0.3229, 0.9916], ["Al", 0.7883, 0.6077, 0.3917], ["Ga", 0.2744, 0.581, 0.4963], ["O", 0.0201, 0.6006, 0.9797], ["O", 0.2063, 0.5274, 0.8403], ["O", 0.447, 0.1221, 0.7351], ["O", 0.7405, 0.7374, 0.6941], ["O", 0.5944, 0.3142, 0.8386], ["O", 0.9552, 0.8559, 0.9242], ["Al", 0.2321, 0.6575, 0.776], ["O", 0.8544, 0.5654, 0.5382], ["O", 0.0283, 0.3919, 0.8881], ["Ga", 0.5166, 0.7027, 0.3775], ["Al", 0.1771, 0.7615, 0.175], ["O", 0.7817, 0.8812, 0.4961], ["O", 0.5476, 0.1984, 0.037], ["O", 0.2823, 0.4857, 0.3489], ["O", 0.3653, 0.9064, 0.6986], ["Al", 0.6915, 0.7942, 0.5599], ["Al", 0.7621, 0.485, 0.1849], ["O", 0.1043, 0.5609, 0.4764], ["Al", 0.3373, 0.0692, 0.3883], ["Ga", 0.1099, 0.3172, 0.7669], ["O", 0.9661, 0.942, 0.6748], ["O", 0.3946, 0.9691, 0.4846], ["O", 0.4947, 0.5848, 0.2601], ["O", 0.0769, 0.5088, 0.2135], ["Ga", 0.0621, 0.6144, 0.3364], ["O", 0.0341, 0.1927, 0.6813], ["Ga", 0.94, 0.7347, 0.0197], ["O", 0.6551, 0.4775, 0.6639], ["Ga", 0.9186, 0.8212, 0.2818], ["Al", 0.6044, 0.7831, 0.762], ["O", 0.5129, 0.2944, 0.6181], ["Ga", 0.4012, 0.2454, 0.0812], ["Ga", 0.061, 0.0686, 0.7715], ["O", 0.2647, 0.8627, 0.1228], ["O", 0.0757, 0.6861, 0.7693], ["Ga", 0.7013, 0.0977, 0.4732], ["O", 0.6564, 0.4822, 0.9453], ["Al", 0.9092, 0.9508, 0.5307], ["Al", 0.5267, 0.433, 0.2482], ["O", 0.2688, 0.637, 0.1621], ["Al", 0.5744, 0.4736, 0.8071], ["O", 0.8652, 0.4697, 0.078], ["Ga", 0.3651, 0.36, 0.4067], ["O", 0.8656, 0.0603, 0.0885], ["O", 0.3807, 0.7079, 0.4564], ["O", 0.2606, 0.2796, 0.7212], ["O", 0.341, 0.4463, 0.5481], ["Ga", 0.2419, 0.4792, 0.1941], ["O", 0.789, 0.8697, 0.2056], ["O", 0.8039, 0.4576, 0.3302], ["Ga", 0.1387, 0.9017, 0.4017], ["O", 0.3991, 0.3703, 0.1913], ["O", 0.1658, 0.1725, 0.8713], ["O", 0.5663, 0.8173, 0.2873], ["O", 0.5462, 0.8644, 0.8811], ["Ga", 0.0364, 0.4458, 0.0512], ["O", 0.1494, 0.9378, 0.816], ["O", 0.2012, 0.0174, 0.3249], ["O", 0.3802, 0.0392, 0.93], ["Al", 0.973, 0.9944, 0.9986], ["O", 0.4196, 0.4656, 0.7939], ["O", 0.7791, 0.2552, 0.9933], ["Ga", 0.1376, 0.1916, 0.0293], ["O", 0.414, 0.5649, 0.9919], ["O", 0.0191, 0.792, 0.1528], ["O", 0.5661, 0.8473, 0.6286], ["O", 0.3621, 0.3046, 0.9386], ["Ga", 0.4727, 0.7093, 0.9235], ["O", 0.6582, 0.6719, 0.4601], ["Ga", 0.7506, 0.0315, 0.1887], ["Ga", 0.798, 0.1573, 0.8586], ["O", 0.6601, 0.0552, 0.3221], ["O", 0.613, 0.077, 0.5945], ["O", 0.4029, 0.043, 0.2504], ["O", 0.5286, 0.4005, 0.3953]]}, "run_times": ["r²SCAN and HSE06 on the channel's crystal in our DFT code (8 atoms): 26 s on 16 vCPUs (Intel Xeon).", "melt, quench and vibrations of the glass with PET-MAD, 6 runs (125 atoms): 1,262 to 3,240 s each on 4 vCPUs (AMD EPYC, Intel Xeon).", "r²SCAN relaxation of the glass in our DFT code, 6 runs (125 atoms): 113 to 561 s each on 16 vCPUs (AMD EPYC, Intel Xeon).", "levels of the glass in our DFT code, once with HSE06 and twice with dielectric-dependent PBE0, 6 runs (125 atoms): 274 to 1,217 s each on 16 vCPUs (AMD EPYC, Intel Xeon).", "melt and quench of the insulator on the channel with PET-MAD, 10 runs (239 atoms): 563 to 1,585 s each on 16 vCPUs (AMD EPYC, Intel Xeon).", "r²SCAN relaxation of the stack in our DFT code, 10 runs (239 atoms): 117 to 269 s each on 16 vCPUs (AMD EPYC, Intel Xeon)."]}